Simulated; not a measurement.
{"formula": "NaBiPo2", "space_group": "R-3m", "property": "relaxed structure and formation energy", "method": {"name": "r²SCAN+rVV10", "program": "dft", "known_error": "On compounds with a large volume per atom in our tests, it missed measured formation enthalpies by 0.06 eV per atom and volumes by 1.7% on average."}, "notes": ["A learned potential took the relaxation's first steps, and DFT finished it. No distortion of lower symmetry was looked for, except any that an order of spins or orbitals brings, so the crystal may be unstable against one.", "The hull is built from a list of measured and predicted phases of these elements, in the same method. Most of those were relaxed by a learned potential and then loosely by DFT, which in a few left the potential's cell as it was.", "Without spin–orbit coupling, which lowers free atoms of Tl, Pb, Bi and Po, the cohesive energy is too high.", "The density takes Po's mass number as 209.", "Our list of phases has no other structure of this formula, so none was compared.", "Nearly all the compounds of Po from which the hull is built are copies of like elements' compounds, so a missing competing phase is likelier than usual.", "Polonium has no stable isotope, so this crystal is radioactive.", "Without spin–orbit coupling, the gap in r²SCAN+rVV10 of a compound of Pb, Bi or Po can be far wider than the real one, as it is in PbTe and Bi₂Te₃.", "With spin–orbit coupling a gap in r²SCAN+rVV10 is usually too narrow, so it needn't be nearer the real one than the gap without."], "caution": "Some of these results are doubtful; see the notes after them.", "values": {"formation_energy_eV_per_atom": -0.474, "energy_above_hull_meV_per_atom": 0, "cohesive_energy_eV_per_atom": 2.62, "band_gap_eV": 0.66, "gap_is_direct": false, "least_direct_gap_eV": 0.88, "density_g_per_cm3": 7.8, "volume_Å3_per_atom": 34.59, "magnetic_order": "none", "formation_energy_with_spin_orbit_eV_per_atom": -0.372, "band_gap_with_spin_orbit_eV": 0.0, "states_at_fermi_level_with_spin_orbit_per_eV_per_atom": null, "dimensions_of_bonding": 3, "is_polar": false, "nearest_neighbours_Å": {"Bi–Po": 3.22, "Na–Po": 3.3}, "neighbours": {"Na": "6 Po at 3.30 Å [octahedron]", "Bi": "6 Po at 3.22 Å [octahedron]", "Po": "3 Bi at 3.22 Å and 3 Na at 3.30 Å"}, "lowest_mixture_of_other_formulas": [{"formula": "Bi2Po3", "space_group": "R-3m", "share_of_atoms": 0.625, "formation_energy_eV_per_atom": -0.162, "structure_is_by_analogy": true}, {"formula": "Na2Po", "space_group": "Fm-3m", "share_of_atoms": 0.375, "formation_energy_eV_per_atom": -0.943, "structure_is_by_analogy": true}], "energy_above_that_mixture_meV_per_atom": -19}, "structure": {"cell": {"a": 4.563, "c": 23.024}, "sites": [["Na", "3a", 0, 0, 0], ["Bi", "3b", 0, 0, 0.5], ["Po", "6c", 0, 0, 0.2472]], "relaxed_in": "r²SCAN+rVV10", "before_relaxation": {"source": "a guess, made by putting other elements into another crystal's structure, with its cell estimated from like compounds, by learned potentials and a fit to DFT's volumes", "space_group": "R-3m", "cell": {"a": 4.597, "c": 23.351}, "sites": [["Na", "3a", 0, 0, 0], ["Bi", "3b", 0, 0, 0.5], ["Po", "6c", 0, 0, 0.2488]]}}, "notes_on_the_results": {"notes": ["The values with spin–orbit coupling rest on a further run, with no atom moved. All the others leave it out. In our tests on four compounds of Pb, formation energies lay 0.12 eV per atom below measured enthalpies on average without the coupling, and 0.03 below with it. The states vary steeply with energy near the Fermi level, so their average can be far from the density at that level itself.", "With a gap as narrow as this crystal's, r²SCAN+rVV10 can put the wrong valley lowest, as it does in Ge.", "The formation energy is relative to bcc Na, rhombohedral Bi and simple cubic Po.", "The relaxed crystal is itself among the listed phases, one built by analogy with a form of NaBiTe₂.", "No moments survive from a start with parallel spins.", "The band gap is indirect, from a point near k = (0.13, 0, 0.8) to the zone-boundary point k = (0, 0, 1.5). At their nearest, the two edges' k-points lie 0.28 Å⁻¹ apart. The least direct gap lies at the zone-boundary point k = (0, 0, 1.5). Here k is in the reciprocal axes of the conventional cell.", "With spin–orbit coupling it has no gap, as the valence and conduction bands overlap by at least 0.04 eV."]}, "run_times": {"relaxation_and_ground_state": ["The learned potential PET-MAD, first guess at the structure, which DFT may not use (4 atoms): 11 s on 4 vCPUs (Intel Xeon).", "r²SCAN+rVV10 single point, 3 runs (4 atoms): from 11 s (108 k-points) to 33 s (64 k-points, spin-polarised) on 4 vCPUs (Intel Xeon), summing to 58 s.", "r²SCAN+rVV10 relaxation (4 atoms, 64 k-points, 16 steps): 2.2 min on 4 vCPUs (Intel Xeon).", "r²SCAN+rVV10 single point with band energies, 3 runs (4 atoms, 196 k-points): from 11 s (bands at 15 k-points) to 23 s (bands at 99 k-points) on 4 vCPUs (Intel Xeon), summing to 49 s.", "r²SCAN+rVV10+SOC single point with band energies (4 atoms, 108 k-points, bands at 11 k-points): 47 s on 4 vCPUs (Intel Xeon).", "r²SCAN+rVV10+SOC single point with density of states (4 atoms, 1,323 k-points): 1.8 min on 16 vCPUs (Intel Xeon).", "Together these used 49 vCPU-minutes."]}}